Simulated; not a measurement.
{"formula": "YbCuW2O8", "space_group": "P2/c", "property": "orbital make-up of the electronic states", "method": {"name": "r²SCAN, with Löwdin's projections of the states", "program": "our DFT code", "known_error": "In our tests on 61 crystals, our DFT code and VASP agreed within 0.05 eV on a centre and 1 point on a share nine times in ten, but another choice of orbitals often changes a share by 10 to 60% of itself, and typically moves a centre by 0.1 eV, or by 0.3 for an early metal's d and 0.7 for a metal's p."}, "notes": ["Our DFT code projects the states on free atoms' orbitals, made orthogonal by Löwdin's method, and our own script averages over energy, so counts and shares are approximate.", "A shell's centre is the mean energy of the middle 80% of its filled states, over all its element's atoms, and its marks are the means around their 10% and 90% points. Its count includes its share of the bonds, so a formally empty shell has one too.", "What a shell has below the lowest energy that is counted, as in the 2s bands of N, O and F, is left out, so its count can be short.", "Energies are from the Fermi level, and states are counted down to −12 eV. A shell may have gaps between its marks, so its centre is a mean and needn't be a level. Weight in a distant band can pull a mark far out, and the centre too.", "Densities of states are of both spins, and are converged to about 5%, except beside narrow peaks and in dips. Those at the Fermi level are averaged over about 0.1 eV, so beside a steep edge they take in its tail.", "The rest of the states lies in shells that aren't named, such as most elements' outer s, or in no orbital, as between the atoms. Most metals' empty p shells aren't projected on, so their neighbours' counts and shares take in part of that weight.", "The d shell of Yb is wide enough to take in part of the neighbours' states, so its weight in the filled states and at the Fermi level can be too high.", "These states are calculated without spin–orbit coupling, which would split W 5d and Yb 4f.", "The remaining notes are on the crystal's structure and ground state.", "r²SCAN binds trivalent Yb too weakly, by about 0.6 eV for each Yb atom beyond its usual error, and divalent YbCl₂ by 0.4, in our tests against measurement. It also puts Yb's filled 4f levels too high, which narrows the gap of a compound of divalent Yb or closes it.", "r²SCAN can give a metal moments that are too large, or that the real one lacks, and can choose the wrong order."], "caution": "The crystal's structure or ground state is in some doubt; see the notes after the results.", "values": {"filled_shells": {"Yb 5d": {"electrons_per_atom": 1.0, "centre_eV": -5.53, "lower_mark_eV": -7.5, "upper_mark_eV": -3.3}, "Yb 4f": {"electrons_per_atom": 13.3, "centre_eV": -1.46, "lower_mark_eV": -2.2, "upper_mark_eV": -0.8}, "Cu 3d": {"electrons_per_atom": 9.5, "centre_eV": -1.32, "lower_mark_eV": -3.7, "upper_mark_eV": -0.6}, "W 5d": {"electrons_per_atom": 3.1, "centre_eV": -6.38, "lower_mark_eV": -7.6, "upper_mark_eV": -3.5}, "O 2p": {"electrons_per_atom": 4.9, "centre_eV": -4.82, "lower_mark_eV": -7.2, "upper_mark_eV": -2.9}}, "states_at_the_fermi_level_per_eV_per_atom": 0.54, "mean_states_per_eV_per_atom_in_ranges_from_the_fermi_level": {"−1.5 to 0 eV": 0.8, "−0.3 to 0 eV": 0.29, "0 to 0.3 eV": 0.27, "0 to 1.5 eV": 0.055}, "shares_at_the_fermi_level_percent": {"Yb 4f": 60, "Cu 3d": 28, "O 2p": 7, "W 5d": 3, "the rest": 2}, "states_at_the_fermi_level_per_eV_per_atom_of_its_element": {"Yb 5d": 0.015, "Yb 4f": 3.89, "Cu 3d": 1.8, "W 5d": 0.11, "O 2p": 0.06}}, "structure": {"cell": {"a": 4.956, "b": 5.938, "c": 10.873, "beta": 114.53}, "sites": [["Yb", "2e", 0, 0.1738, 0.25], ["Cu", "2f", 0.5, 0.7785, 0.25], ["W", "4g", 0.2391, 0.3246, 0.9868], ["O", "4g", 0.1567, 0.4103, 0.61], ["O", "4g", 0.2169, 0.1326, 0.1084], ["O", "4g", 0.2767, 0.1421, 0.8623], ["O", "4g", 0.345, 0.3898, 0.4033]], "relaxed_in": "r²SCAN", "starting_structure": "a measured one from the Crystallography Open Database"}, "ground_state": {"method": "r²SCAN", "program": "our DFT code", "energy_above_hull_meV_per_atom": 0, "magnetic_order": "ferromagnetic", "kind_of_order_is_decided_in_this_method": false}, "notes_on_the_results": {"notes": ["Within 1.5 eV of the Fermi level the density of states, per eV and atom and averaged over about 0.1 eV, is highest (1.96) at −1.35 eV. It stays above half of that from −1.78 to −1.23 eV, which reaches beyond those 1.5 eV. Unaveraged, it is under 0.002, as in a gap or a very light band, from about +0.22 to +1.47 eV.", "The remaining notes are on the crystal's structure and ground state.", "The magnetic order is undecided, since the lowest states are too close to rank with confidence.", "The ground state's Fermi level lies about 0.2 eV below a gap of about 1.3 eV, with 2 holes between them for every 24 atoms.", "With an open 4f shell on Yb, the crystal may really have a gap: in our tests r²SCAN left none in NaYbS₂, to which HSE06 gave 2.2 eV."]}, "run_times": {"this_property": ["Our DFT code, r²SCAN single point with density of states (24 atoms, 168 k-points, 1,001-point k-mesh for the density of states, spin-polarised): 16 min on 16 vCPUs (AMD EPYC)."]}}